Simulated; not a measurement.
{"formula": "LiBa3Ru2O9", "space_group": "Cmcm", "property": "Bader charges", "method": {"name": "r²SCAN, with Bader's analysis of the density", "program": "our DFT code", "known_error": "In our tests on over 100 crystals, our DFT code's and VASP's mean charges of an element differed by 0.01 e in the median, and by about 0.3 e at most, in perchlorates, where our DFT code's match a calculation with all the electrons."}, "notes": ["Sites are numbered by element in the order of the structure's list, and are given only where an element's atoms differ by 0.05 e or more.", "A Bader charge is not an oxidation state: in a salt it's usually smaller, and in an alloy it also counts how the atoms share the space.", "Our own script averages the atoms' charges, and gives any maximum of the density on a bond between two like atoms of a non-metal or metalloid to those atoms.", "The remaining notes are on the crystal's structure and ground state.", "r²SCAN can choose the wrong magnetic order, or give one to a crystal that really has none."], "caution": "The crystal's structure or ground state is in some doubt; see the notes after the results.", "structure": {"cell": {"a": 5.774, "b": 10.067, "c": 14.117}, "sites": [["Li", "4a", 0, 0, 0], ["Ba", "4c", 0, 0.0129, 0.25], ["Ba", "8f", 0, 0.325, 0.5905], ["Ru", "8f", 0, 0.3452, 0.1514], ["O", "4c", 0, 0.4952, 0.25], ["O", "8f", 0, 0.1854, 0.083], ["O", "8g", 0.2212, 0.2692, 0.25], ["O", "16h", 0.2418, 0.4207, 0.0856]], "relaxed_in": "r²SCAN", "starting_structure": "a measured one from the Crystallography Open Database"}, "values": {"mean_charges_e": {"Li": 0.91, "Ba": 1.62, "Ru": 2.07, "O": -1.1}, "charges_of_unlike_sites_e": {"O1": -1.17, "O2": -1.11, "O3": -1.15, "O4": -1.06}, "mean_basin_volumes_Å3": {"Li": 3.0, "Ba": 22.1, "Ru": 9.4, "O": 13.0}}, "ground_state": {"method": "r²SCAN", "program": "our DFT code", "energy_above_hull_meV_per_atom": 0, "magnetic_order": "antiferromagnetic", "kind_of_order_is_decided_in_this_method": false}, "notes_on_the_results": {"notes": ["The remaining notes are on the crystal's structure and ground state.", "The crystal's relaxation began in space group P6_3/mmc with 30 atoms in the primitive cell, and didn't keep that symmetry.", "The magnetic order is undecided, since the states that were compared may fill their orbitals differently.", "Against the structure on which the magnetic orders were first compared, the lowest one's relaxation shifts atoms by up to 0.13 Å.", "Without a U, the gap in r²SCAN of a compound with moments on an open d shell can be several times too narrow.", "The ground state leaves out spin–orbit coupling, which is strong on Ru, and can change or remove the moments, and with them the order and any gap."]}, "run_times": {"this_property": ["Our DFT code, r²SCAN single point with Bader charges (60 atoms, 48 k-points, spin-polarised): 2.0 min on 16 vCPUs (AMD EPYC)."]}}